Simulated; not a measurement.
{"material": "amorphous SiO₂/largely crystalline HfO₂ with an oxide layer of Ti, at 10.9×10¹⁴ cations/cm²", "family": "thinner and thicker dipole layers between amorphous silica and largely crystalline hafnia", "design": {"dopant": "Ti", "codopant": null, "share": 50, "cations": 12}, "added_cations_1e14_per_cm2": {"Ti": 10.88}, "method": "Learned potentials made this structure. NEP89 quenched the two films, and PET-MAD relaxed them, and then, with every mass set to 25 u, melted the middle of the stack at 5000 K, held it at 3200 K for 4.5 ps, cooled it to 1400 K in 9 ps and then to 100 K, and relaxed it. r²SCAN at 500 eV (PAW, Γ point, dipole correction) then relaxed it for up to 12 steps, towards 0.12 eV/Å. Atoms tagged 0 stayed where the potentials put them, and those tagged 2 moved as one body. The undoped stacks' and crystalline oxides' values were calculated beforehand in the DFT code, with the same PAW files. A threshold shift is the vacuum step of a blank, which is the same stack with a layer of HfO₂, less this stack's. The blank's layer has as many cations as this one. What HSE06 adds to the blank is taken from a blank with eight. No cell was tested for whether bonds still join the silica to the hafnia.", "check_against_measurements": "At this dose the method failed its check. With La, Al and Y, mean shifts from the blank were 0.37 V off, where predicting no shift gives 0.29, though the three came out in the measured order. From the stack with no layer, which wasn't the check's zero, they were 0.20 V off. The measured values were interpolated or scaled from other doses, and the other elements and quantities are unchecked at this one. Measured with Ti alone, in other stacks: about +0.25 V for 1 nm of its oxide (Maeng et al., Applied Physics Letters 96, 082905, 2010).", "limits": "There is no silicon channel, gate metal or fixed charge, and the layer was put at the interface by hand. The potentials have no explicit long-range electrostatics. PET-MAD's energies favour large dipoles more than r²SCAN's do, so it probably exaggerates differences between layers. The slab's free faces can set its gap. The melt's height is fixed by an assumed volume for each oxide, which the added thickness mostly repeats.", "note": "This is one small glass. Its step scatters from glass to glass by 0.6 to 1.2 V, depending on the layer, so only the mean of many is a prediction. A state's shares are as the DFT code divides it among the atoms, and another division would give other shares.", "zero_of_the_shifts": "The blank only adds HfO₂ to HfO₂, which should shift nothing, yet its vacuum step lies 0.41 ± 0.05 V from that of the stack with no layer, for an unknown cause. So the zero of these shifts is unsure by about that much, and those from the blank were mostly more negative than the measured ones. This layer's mean shift is negative from the blank and positive from the stack with no layer, so the calculation doesn't show which way it moves a threshold.", "threshold_shift_of_all_cells_V": {"mean": -0.198, "standard_error": 0.073, "cells": 126, "mean_from_the_stack_with_no_layer": 0.211}, "r2SCAN": {"vacuum_step_hafnia_less_silica_eV": -2.699, "slab_gap_eV": 3.173, "highest_filled_state_shares": {"O": 0.95, "Si": 0.01, "Hf": 0.02, "Ti": 0.02}, "lowest_empty_state_shares": {"O": 0.2, "Si": 0.0, "Hf": 0.04, "Ti": 0.76}, "threshold_shift_V": 0.859, "largest_force_left_eV_per_angstrom": 0.095, "dopants": {"Ti": {"effective_coordination_number": 4.49, "oxygen_bond_angstrom": 1.89, "share_of_its_oxygens_on_Si": 0.29, "share_of_its_oxygens_on_Hf": 0.62}}, "Si_O_Si_bridges": 39, "oxygens_on_one_Si": 18, "O_O_bonds": 0}, "structure_from_the_learned_potentials": {"cell_angstrom": [10.5, 10.5, 30.0], "elements": "O O O O O Si Si O O O O O O O Si O O Si O O O Si Si Si Si O O Si O O O Si O Si O O O O O O O Si O O O Si O Si O O Si Si O O Si O Si O O Si Si O O O Si O Si O O Si O Si O O O O Hf Hf O Hf Hf O O O O O O O O Hf O O Hf Hf O Hf O Hf Hf O O O Hf O Hf Hf O Hf O Hf O O O O Hf O Hf Hf O Hf O Hf O Hf O O O O O O O O O O O O O O O Hf Hf Hf O O Ti O O O O Ti O O Ti O O Ti O Ti O Ti Ti Ti O Ti Ti O O O Ti O O O O O O O Ti O O O", "tags": "000100001100000111100001011101001111100100100110101111101101001110011110211212212211111222212122211111211222112122121222111211122212112221212112111111111111111111111111111111111111", "positions_angstrom": [[8.595, 2.858, 5.147], [7.49, 2.323, 7.457], [4.572, 2.184, 7.742], [0.896, 9.497, 12.261], [8.938, 7.068, 8.399], [7.246, 3.088, 6.048], [4.482, 1.883, 6.152], [7.182, 4.684, 6.331], [3.733, 4.565, 9.287], [4.391, 9.854, 10.018], [0.291, 10.341, 7.812], [3.583, 8.041, 5.695], [9.866, 8.601, 6.106], [5.073, 6.066, 6.259], [10.054, 2.414, 5.749], [7.937, 3.206, 11.696], [10.166, 4.526, 11.575], [4.345, 3.049, 9.194], [3.454, 2.326, 10.395], [5.875, 2.416, 5.468], [7.478, 7.368, 6.297], [3.532, 6.531, 6.299], [8.811, 2.454, 8.379], [5.911, 5.285, 13.34], [6.568, 6.095, 6.834], [8.95, 3.72, 9.318], [3.669, 0.536, 12.293], [1.702, 7.955, 14.958], [2.935, 6.519, 7.82], [2.151, 5.071, 12.008], [10.207, 0.818, 5.411], [3.209, 9.513, 6.283], [3.222, 2.716, 14.343], [0.661, 8.563, 10.972], [2.036, 0.32, 9.98], [1.264, 1.646, 12.119], [8.978, 1.13, 9.306], [2.65, 5.409, 5.486], [6.499, 6.269, 8.455], [5.841, 3.048, 9.835], [4.184, 0.282, 5.907], [2.167, 3.931, 6.027], [1.116, 5.593, 9.663], [8.343, 9.506, 7.924], [10.048, 2.59, 7.359], [7.689, 6.773, 9.48], [6.096, 0.867, 11.56], [9.527, 10.202, 8.821], [8.037, 5.656, 10.569], [0.786, 3.398, 5.323], [1.786, 2.562, 15.224], [2.518, 1.286, 11.195], [10.004, 9.266, 10.056], [2.061, 8.333, 10.12], [0.838, 5.596, 11.272], [2.064, 4.099, 7.661], [2.904, 9.548, 9.442], [1.777, 6.799, 13.88], [1.741, 9.798, 5.687], [8.785, 4.26, 10.817], [8.673, 8.107, 7.13], [3.147, 9.31, 7.885], [7.07, 4.626, 14.258], [6.499, 6.624, 12.689], [6.788, 8.075, 12.092], [3.262, 2.797, 5.622], [2.335, 5.307, 8.732], [7.243, 7.985, 10.503], [5.363, 8.863, 12.144], [4.954, 10.254, 11.471], [1.089, 3.915, 14.719], [0.245, 10.005, 6.222], [3.885, 2.76, 24.786], [7.29, 2.606, 21.332], [1.076, 7.259, 16.349], [1.443, 2.759, 24.847], [5.607, 9.99, 19.212], [2.593, 4.508, 24.421], [9.093, 8.008, 22.832], [0.167, 2.99, 19.075], [0.004, 6.258, 23.322], [9.134, 9.763, 24.782], [0.645, 6.185, 21.321], [5.799, 4.914, 20.376], [9.589, 1.785, 17.695], [3.388, 6.302, 20.663], [7.45, 9.75, 20.9], [9.133, 2.763, 24.785], [6.692, 2.76, 24.84], [2.592, 1.008, 24.42], [6.373, 1.011, 23.021], [7.686, 6.405, 21.617], [7.839, 4.51, 24.414], [10.135, 8.711, 16.708], [1.443, 9.757, 24.845], [0.006, 2.76, 23.316], [9.095, 1.017, 22.829], [7.682, 4.556, 20.974], [3.222, 0.894, 20.786], [3.998, 0.711, 15.913], [0.525, 9.089, 14.84], [5.879, 2.301, 13.917], [2.592, 8.007, 24.422], [5.71, 7.341, 16.126], [2.6, 5.004, 13.941], [5.254, 6.261, 23.312], [6.368, 4.511, 23.023], [7.839, 8.009, 24.414], [4.815, 10.075, 21.088], [1.819, 5.815, 17.692], [3.845, 1.011, 22.835], [5.978, 7.9, 19.461], [6.692, 6.261, 24.838], [3.886, 9.763, 24.792], [8.434, 8.004, 20.726], [3.844, 8.014, 22.835], [1.842, 7.684, 20.75], [7.842, 1.011, 24.412], [1.121, 1.009, 23.031], [0.008, 9.758, 23.316], [3.345, 2.838, 21.111], [2.206, 4.424, 21.104], [1.565, 1.353, 19.288], [5.255, 2.76, 23.313], [1.148, 9.907, 17.664], [3.871, 6.06, 18.09], [0.491, 3.19, 21.113], [1.119, 4.511, 23.035], [1.445, 6.258, 24.853], [3.888, 6.261, 24.789], [7.784, 8.899, 13.097], [6.693, 9.761, 24.84], [9.291, 9.582, 18.415], [8.42, 6.852, 19.09], [9.09, 4.516, 22.83], [3.841, 4.514, 22.832], [9.134, 6.26, 24.794], [10.283, 9.018, 20.87], [1.121, 8.005, 23.033], [2.764, 0.668, 17.596], [5.254, 9.761, 23.317], [4.859, 9.206, 16.002], [4.194, 1.078, 19.044], [6.37, 8.011, 23.023], [0.382, 0.419, 13.296], [7.148, 0.949, 19.01], [8.68, 7.138, 16.736], [5.351, 4.262, 12.215], [5.358, 3.878, 16.352], [4.797, 5.607, 16.393], [9.098, 0.735, 13.411], [8.874, 4.148, 19.416], [7.774, 10.311, 14.282], [0.015, 4.801, 17.578], [8.055, 4.159, 16.701], [7.999, 1.032, 20.779], [2.054, 9.724, 20.476], [5.049, 6.261, 19.493], [1.368, 7.337, 18.919], [0.326, 10.248, 19.441], [4.501, 1.305, 14.201], [7.046, 7.533, 17.604], [0.232, 7.091, 11.489], [8.244, 0.702, 17.388], [6.218, 2.761, 11.588], [6.621, 9.401, 17.398], [2.947, 5.347, 16.046], [6.312, 5.845, 17.928], [8.81, 5.308, 17.811], [4.075, 9.438, 17.856], [5.841, 10.224, 14.486], [9.691, 1.156, 20.151], [1.832, 4.296, 19.155], [3.165, 8.574, 15.225], [1.126, 1.15, 14.784], [8.698, 9.868, 15.826], [6.884, 3.337, 15.556], [2.022, 2.407, 16.826], [4.616, 5.596, 14.298], [7.412, 1.527, 15.953]]}, "structure_after_r2SCAN": {"cell_angstrom": [10.5, 10.5, 30.0], "elements": "O O O O O Si Si O O O O O O O Si O O Si O O O Si Si Si Si O O Si O O O Si O Si O O O O O O O Si O O O Si O Si O O Si Si O O Si O Si O O Si Si O O O Si O Si O O Si O Si O O O O Hf Hf O Hf Hf O O O O O O O O Hf O O Hf Hf O Hf O Hf Hf O O O Hf O Hf Hf O Hf O Hf O O O O Hf O Hf Hf O Hf O Hf O Hf O O O O O O O O O O O O O O O Hf Hf Hf O O Ti O O O O Ti O O Ti O O Ti O Ti O Ti Ti Ti O Ti Ti O O O Ti O O O O O O O Ti O O O", "tags": "000100001100000111100001011101001111100100100110101111101101001110011110211212212211111222212122211111211222112122121222111211122212112221212112111111111111111111111111111111111111", "positions_angstrom": [[8.595, 2.858, 5.147], [7.49, 2.323, 7.457], [4.572, 2.184, 7.742], [0.93, 9.568, 12.219], [8.938, 7.068, 8.399], [7.246, 3.088, 6.048], [4.482, 1.883, 6.152], [7.182, 4.684, 6.331], [3.727, 4.576, 9.295], [4.402, 9.889, 9.991], [0.291, 10.341, 7.812], [3.583, 8.041, 5.695], [9.866, 8.601, 6.106], [5.073, 6.066, 6.259], [10.054, 2.414, 5.749], [7.932, 3.242, 11.688], [10.168, 4.56, 11.554], [4.374, 3.077, 9.168], [3.544, 2.346, 10.407], [5.875, 2.416, 5.468], [7.478, 7.368, 6.297], [3.532, 6.531, 6.299], [8.811, 2.454, 8.379], [5.973, 5.407, 13.259], [6.568, 6.095, 6.834], [8.946, 3.729, 9.311], [3.664, 0.557, 12.258], [1.709, 8.088, 14.835], [2.935, 6.519, 7.82], [2.17, 5.138, 11.917], [10.207, 0.818, 5.411], [3.209, 9.513, 6.283], [3.262, 2.84, 14.215], [0.67, 8.599, 10.961], [2.063, 0.386, 9.928], [1.297, 1.728, 12.069], [8.982, 1.132, 9.309], [2.65, 5.409, 5.486], [6.499, 6.269, 8.455], [5.88, 3.124, 9.783], [4.184, 0.282, 5.907], [2.167, 3.931, 6.027], [1.084, 5.623, 9.615], [8.343, 9.506, 7.924], [10.048, 2.59, 7.359], [7.688, 6.788, 9.466], [6.086, 0.942, 11.529], [9.527, 10.202, 8.821], [8.029, 5.68, 10.567], [0.786, 3.398, 5.323], [1.825, 2.7, 15.087], [2.545, 1.329, 11.156], [9.998, 9.277, 10.058], [2.069, 8.383, 10.118], [0.822, 5.636, 11.224], [2.064, 4.099, 7.661], [2.911, 9.586, 9.427], [1.868, 6.937, 13.761], [1.741, 9.798, 5.687], [8.785, 4.288, 10.8], [8.673, 8.107, 7.13], [3.147, 9.31, 7.885], [7.128, 4.717, 14.16], [6.608, 6.756, 12.696], [6.838, 8.183, 12.033], [3.262, 2.797, 5.622], [2.335, 5.307, 8.732], [7.267, 8.038, 10.453], [5.39, 8.924, 12.108], [4.968, 10.309, 11.433], [1.134, 4.056, 14.584], [0.245, 10.005, 6.222], [3.714, 2.953, 24.641], [7.192, 2.783, 21.201], [1.054, 7.373, 16.205], [1.273, 2.952, 24.702], [5.543, 10.17, 19.104], [2.422, 4.702, 24.276], [8.922, 8.202, 22.687], [0.09, 3.161, 18.957], [-0.166, 6.451, 23.177], [8.963, 9.957, 24.637], [0.544, 6.361, 21.186], [5.664, 5.023, 20.238], [9.569, 1.899, 17.589], [3.304, 6.49, 20.548], [7.312, 9.959, 20.745], [8.962, 2.956, 24.64], [6.521, 2.954, 24.694], [2.421, 1.202, 24.275], [6.202, 1.204, 22.876], [7.522, 6.581, 21.475], [7.668, 4.704, 24.268], [10.124, 8.832, 16.591], [1.272, 9.95, 24.7], [-0.165, 2.954, 23.171], [8.925, 1.21, 22.684], [7.56, 4.733, 20.823], [3.109, 1.082, 20.627], [4.008, 0.847, 15.806], [0.521, 9.219, 14.736], [5.891, 2.434, 13.801], [2.421, 8.201, 24.277], [5.67, 7.486, 16.048], [2.666, 5.134, 13.824], [5.083, 6.454, 23.167], [6.198, 4.704, 22.878], [7.669, 8.203, 24.269], [4.688, 10.25, 20.956], [1.784, 5.934, 17.544], [3.674, 1.204, 22.69], [5.944, 8.063, 19.356], [6.522, 6.454, 24.693], [3.715, 9.956, 24.647], [8.272, 8.182, 20.583], [3.673, 8.208, 22.69], [1.718, 7.859, 20.604], [7.671, 1.204, 24.267], [0.95, 1.203, 22.886], [-0.163, 9.952, 23.17], [3.257, 3.018, 20.977], [2.112, 4.611, 20.972], [1.492, 1.517, 19.139], [5.084, 2.954, 23.168], [1.094, 10.049, 17.554], [3.823, 6.178, 17.986], [0.392, 3.369, 20.98], [0.948, 4.704, 22.89], [1.274, 6.451, 24.708], [3.717, 6.454, 24.644], [7.825, 9.067, 12.995], [6.522, 9.955, 24.695], [9.221, 9.731, 18.271], [8.371, 7.024, 18.97], [8.919, 4.71, 22.685], [3.67, 4.708, 22.687], [8.963, 6.453, 24.649], [10.15, 9.135, 20.686], [0.95, 8.198, 22.888], [2.717, 0.827, 17.452], [5.083, 9.955, 23.172], [4.848, 9.357, 15.901], [4.124, 1.244, 18.908], [6.199, 8.205, 22.878], [0.413, 0.504, 13.239], [7.088, 1.139, 18.853], [8.639, 7.267, 16.619], [5.396, 4.42, 12.117], [5.373, 3.999, 16.24], [4.798, 5.728, 16.306], [9.144, 0.89, 13.351], [8.794, 4.319, 19.298], [7.79, 10.481, 14.173], [-0.03, 4.932, 17.458], [8.041, 4.261, 16.613], [7.91, 1.228, 20.617], [1.91, 9.913, 20.39], [4.985, 6.415, 19.378], [1.311, 7.467, 18.77], [0.236, 10.417, 19.296], [4.52, 1.413, 14.088], [7.018, 7.692, 17.497], [0.233, 7.13, 11.475], [8.216, 0.814, 17.264], [6.207, 2.852, 11.542], [6.598, 9.562, 17.296], [2.957, 5.478, 15.932], [6.284, 5.991, 17.836], [8.768, 5.461, 17.678], [4.037, 9.584, 17.752], [5.852, 10.357, 14.396], [9.622, 1.321, 20.046], [1.775, 4.441, 19.031], [3.148, 8.746, 15.139], [1.187, 1.258, 14.714], [8.699, 9.992, 15.716], [6.892, 3.442, 15.439], [2.066, 2.584, 16.692], [4.68, 5.719, 14.222], [7.423, 1.63, 15.799]]}, "run_times": ["melt and quench of 2 cells with the learned potential PET-MAD, 64 runs (180 atoms): 2,387 to 5,662 s each on 4 vCPUs (AMD EPYC, Intel Xeon).", "r²SCAN relaxation, 128 runs (180 atoms): 97 to 650 s each on 16 vCPUs (AMD EPYC, Intel Xeon).", "HSE06 single point, 4 runs (180 atoms): 464 to 600 s each on 16 vCPUs (AMD EPYC)."]}